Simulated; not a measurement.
{"material": "amorphous SiO₂/largely crystalline HfO₂ with an oxide layer of 75% Al and 25% Ge", "family": "dipole layers between amorphous silica and largely crystalline hafnia", "design": {"dopant": "Ge", "codopant": "Al", "share": 75}, "added_cations_1e14_per_cm2": {"Al": 5.44, "Ge": 1.81}, "method": "Learned potentials made this structure. NEP89 quenched the two films, and PET-MAD relaxed them, and then, with every mass set to 25 u, melted the middle of the stack at 5000 K, held it at 3200 K for 4.5 ps, cooled it to 1400 K in 9 ps and then to 100 K, and relaxed it. r²SCAN at 500 eV (PAW, Γ point, dipole correction) then relaxed it for up to 12 steps, towards 0.12 eV/Å. Atoms tagged 0 stayed where the potentials put them, and those tagged 2 moved as one body. The undoped stacks' and crystalline oxides' values were calculated beforehand in the DFT code, with the same PAW files. A threshold shift is the vacuum step of a blank, which is the same stack with a layer of HfO₂, less this stack's.", "check_against_measurements": "This method missed its check: for six elements, differences between mean shifts were 0.32 V off, where 0.25 was allowed and predicting no change gives 0.44. That supports a large change's direction, and not its size. The other quantities are unchecked. Measured with Al alone, in other stacks: +40 mV for each 10¹⁴/cm² (Suarez-Segovia et al., IEEE Electron Device Letters), and +0.12 V for 0.56 nm of its oxide (Zheng et al., IEEE Transactions on Electron Devices, 2022). No measured shift was compared for Ge.", "limits": "There is no silicon channel, gate metal or fixed charge, and the layer was put at the interface by hand. The potentials have no explicit long-range electrostatics. PET-MAD's energies favour large dipoles more than r²SCAN's do, so it probably exaggerates differences between layers. The slab's free faces can set its gap. The melt's height is fixed by an assumed volume for each oxide, which the added thickness mostly repeats.", "note": "This is one small glass. Its step scatters from glass to glass by 0.6 to 1.2 V, depending on the layer, so only the mean of many is a prediction. A state's shares are as the DFT code divides it among the atoms, and another division would give other shares.", "zero_of_the_shifts": "The blank only adds HfO₂ to HfO₂, which should shift nothing, yet its vacuum step lies 0.26 ± 0.05 V from that of the stack with no layer, for an unknown cause. So the zero of these shifts is unsure by about that much, and those from the blank were mostly more negative than the measured ones.", "threshold_shift_of_all_cells_V": {"mean": 0.224, "standard_error": 0.083, "cells": 125, "mean_from_the_stack_with_no_layer": 0.476}, "r2SCAN": {"vacuum_step_hafnia_less_silica_eV": -3.273, "slab_gap_eV": 2.568, "highest_filled_state_shares": {"Si": 0.04, "O": 0.96, "Hf": 0.0, "Al": 0.0, "Ge": 0.0}, "lowest_empty_state_shares": {"Si": 0.0, "O": 0.39, "Hf": 0.54, "Al": 0.0, "Ge": 0.08}, "threshold_shift_V": 1.432, "largest_force_left_eV_per_angstrom": 0.113, "dopants": {"Al": {"effective_coordination_number": 4.16, "oxygen_bond_angstrom": 1.801, "share_of_its_oxygens_on_Si": 0.55, "share_of_its_oxygens_on_Hf": 0.45}, "Ge": {"effective_coordination_number": 4.29, "oxygen_bond_angstrom": 1.796, "share_of_its_oxygens_on_Si": 0.0, "share_of_its_oxygens_on_Hf": 1.0}}, "Si_O_Si_bridges": 39, "oxygens_on_one_Si": 18, "O_O_bonds": 0}, "structure_from_the_learned_potentials": {"cell_angstrom": [10.5, 10.5, 29.0], "elements": "Si O O O O Si Si O O O Si O Si O O Si Si O Si Si O O O O O O O Si O O Si O O O O O O O Si O Si Si O O Si O Si O O O O Si O O O O Si O O O Si O O Si O O Si O O Si Si Si O O O O Hf O O Hf Hf O O O O O Hf O O O O O Hf O O O Hf O O O O O O Hf O O Hf Hf Hf O O O O O Hf O O Hf Hf Hf O O Hf O O Hf O O O O Hf Hf O O Hf O Hf O Hf Hf O Hf Hf O Al O Al Al O Al O O O O O O Al Al O O Ge O Ge O O", "tags": "111110100100100011010101010011010011110010011010100100100001111001011011112111211211121112121122212211112122121221111112222221212122112222122222111111111111111111111", "positions_angstrom": [[7.785, 1.943, 15.961], [5.725, 10.093, 17.726], [3.241, 9.274, 10.309], [5.001, 9.698, 13.871], [7.77, 6.039, 15.078], [1.683, 9.349, 6.057], [9.633, 5.982, 9.527], [3.358, 4.165, 8.653], [4.925, 0.256, 5.815], [6.568, 8.371, 15.638], [9.61, 0.079, 6.242], [5.833, 0.377, 8.282], [5.53, 2.991, 14.063], [0.012, 7.313, 8.934], [5.95, 8.423, 5.485], [5.747, 9.278, 8.551], [8.918, 3.109, 9.715], [4.988, 4.465, 14.215], [7.364, 8.308, 6.329], [7.366, 3.769, 12.124], [2.105, 6.207, 7.9], [0.545, 4.01, 12.429], [8.967, 1.576, 6.063], [6.75, 2.822, 15.111], [4.511, 8.769, 7.606], [5.549, 8.575, 10.028], [7.072, 8.589, 7.913], [4.584, 9.181, 6.012], [9.83, 2.254, 10.751], [0.393, 9.163, 13.977], [1.116, 0.447, 8.362], [7.738, 0.391, 15.551], [8.209, 4.13, 6.754], [3.106, 8.949, 5.334], [6.706, 7.739, 13.15], [1.367, 6.505, 12.907], [7.635, 3.699, 10.534], [2.962, 0.578, 12.163], [8.014, 2.541, 6.986], [8.266, 6.064, 8.654], [5.718, 8.336, 14.258], [0.682, 6.831, 7.529], [0.907, 7.991, 6.451], [0.14, 1.513, 13.193], [1.537, 9.396, 15.08], [1.533, 2.036, 8.347], [10.081, 2.7, 12.297], [8.243, 2.182, 8.557], [1.758, 5.209, 10.506], [2.145, 10.183, 7.369], [6.48, 2.259, 6.578], [2.764, 0.293, 10.609], [10.131, 0.107, 7.799], [10.202, 5.732, 6.873], [6.086, 2.84, 12.547], [7.892, 6.78, 6.16], [8.597, 5.654, 7.104], [3.987, 2.076, 7.387], [8.492, 9.428, 5.922], [9.906, 6.045, 11.105], [0.781, 5.453, 11.765], [3.767, 6.604, 9.763], [9.888, 4.343, 9.23], [5.31, 1.259, 7.019], [0.48, 10.253, 5.363], [3.468, 1.612, 9.87], [3.064, 2.584, 8.585], [1.264, 0.138, 9.94], [3.815, 7.526, 12.206], [2.675, 5.5, 9.22], [4.111, 7.944, 10.653], [7.724, 6.519, 13.504], [2.483, 0.194, 14.838], [0.027, 6.578, 15.514], [1.932, 9.353, 21.852], [9.315, 2.445, 15.827], [7.401, 9.515, 16.907], [2.772, 5.651, 15.157], [8.93, 9.353, 21.851], [0.082, 9.306, 18.19], [2.118, 7.505, 19.556], [3.682, 9.026, 23.665], [10.35, 8.077, 19.785], [3.782, 5.955, 17.7], [6.824, 7.816, 19.241], [1.928, 1.38, 21.651], [7.391, 4.08, 18.314], [0.03, 5.485, 19.946], [3.49, 5.424, 20.041], [5.431, 4.101, 21.851], [2.904, 1.6, 17.633], [8.932, 4.105, 21.854], [4.729, 5.479, 15.885], [7.338, 2.2, 17.525], [3.681, 1.334, 23.605], [0.18, 6.586, 23.615], [3.683, 10.466, 22.134], [8.906, 7.971, 17.404], [7.181, 6.585, 23.61], [1.932, 4.104, 21.849], [1.947, 9.5, 18.991], [7.154, 0.029, 20.089], [3.904, 0.072, 20.106], [5.486, 9.447, 19.502], [0.184, 3.775, 23.664], [0.119, 0.494, 19.807], [5.431, 7.88, 23.241], [0.18, 10.468, 22.135], [5.295, 6.226, 19.163], [7.18, 3.775, 23.666], [7.294, 5.404, 19.972], [0.18, 9.028, 23.664], [8.929, 1.381, 21.654], [8.974, 5.458, 17.807], [3.195, 3.971, 18.414], [1.362, 4.795, 17.482], [7.131, 2.703, 20.05], [8.685, 1.315, 19.488], [8.766, 6.872, 19.424], [8.93, 7.881, 23.241], [8.932, 6.632, 21.657], [3.682, 6.584, 23.613], [5.43, 2.629, 23.24], [5.429, 1.38, 21.654], [0.181, 1.334, 23.607], [2.226, 1.073, 19.424], [7.179, 9.026, 23.665], [9.314, 3.172, 18.824], [5.429, 6.628, 21.657], [8.933, 10.493, 18.005], [8.931, 2.629, 23.24], [1.93, 7.882, 23.244], [0.663, 10.064, 16.336], [4.114, 7.914, 19.482], [0.182, 5.22, 22.142], [5.432, 9.351, 21.848], [3.682, 5.218, 22.139], [7.182, 1.333, 23.611], [0.326, 1.422, 15.113], [7.182, 5.216, 22.139], [1.93, 6.632, 21.66], [1.931, 2.629, 23.237], [7.182, 10.467, 22.137], [3.681, 3.775, 23.664], [3.23, 2.193, 15.965], [1.337, 7.414, 17.74], [8.935, 6.476, 16.298], [3.785, 0.369, 13.629], [6.299, 5.588, 17.381], [1.613, 6.286, 16.354], [4.35, 1.885, 14.468], [1.659, 2.686, 15.432], [5.356, 4.021, 18.988], [7.214, 5.298, 12.567], [3.7, 2.6, 20.02], [2.289, 7.992, 15.115], [0.126, 7.424, 13.903], [3.086, 6.908, 13.762], [9.154, 7.102, 13.178], [4.667, 7.139, 14.641], [0.212, 4.23, 18.718], [4.089, 3.61, 16.616], [5.405, 2.732, 20.284], [8.641, 3.135, 12.895], [1.439, 3.071, 19.264]]}, "structure_after_r2SCAN": {"cell_angstrom": [10.5, 10.5, 29.0], "elements": "Si O O O O Si Si O O O Si O Si O O Si Si O Si Si O O O O O O O Si O O Si O O O O O O O Si O Si Si O O Si O Si O O O O Si O O O O Si O O O Si O O Si O O Si O O Si Si Si O O O O Hf O O Hf Hf O O O O O Hf O O O O O Hf O O O Hf O O O O O O Hf O O Hf Hf Hf O O O O O Hf O O Hf Hf Hf O O Hf O O Hf O O O O Hf Hf O O Hf O Hf O Hf Hf O Hf Hf O Al O Al Al O Al O O O O O O Al Al O O Ge O Ge O O", "tags": "111110100100100011010101010011010011110010011010100100100001111001011011112111211211121112121122212211112122121221111112222221212122112222122222111111111111111111111", "positions_angstrom": [[7.699, 2.376, 15.954], [5.438, 10.563, 17.535], [3.251, 9.369, 10.343], [4.879, 10.022, 13.79], [7.556, 6.315, 14.952], [1.683, 9.349, 6.057], [9.624, 5.987, 9.52], [3.358, 4.165, 8.653], [4.925, 0.256, 5.815], [6.569, 8.756, 15.445], [9.61, 0.079, 6.242], [5.833, 0.377, 8.282], [5.424, 3.298, 14.063], [0.012, 7.313, 8.934], [5.95, 8.423, 5.485], [5.747, 9.278, 8.551], [8.865, 3.131, 9.719], [4.786, 4.743, 14.176], [7.364, 8.308, 6.329], [7.266, 3.934, 12.067], [2.105, 6.207, 7.9], [0.514, 4.064, 12.434], [8.967, 1.576, 6.063], [6.658, 3.293, 15.128], [4.511, 8.769, 7.606], [5.527, 8.582, 10.028], [7.072, 8.589, 7.913], [4.584, 9.181, 6.012], [9.719, 2.29, 10.82], [0.327, 9.295, 13.618], [1.116, 0.447, 8.362], [7.538, 0.841, 15.539], [8.209, 4.13, 6.754], [3.106, 8.949, 5.334], [6.445, 7.921, 13.014], [1.242, 6.622, 12.86], [7.558, 3.751, 10.496], [2.829, 0.752, 12.159], [8.014, 2.541, 6.986], [8.266, 6.064, 8.654], [5.59, 8.654, 14.151], [0.682, 6.831, 7.529], [0.907, 7.991, 6.451], [-0.078, 1.674, 13.331], [1.275, 9.679, 14.835], [1.533, 2.036, 8.347], [9.959, 2.826, 12.327], [8.243, 2.182, 8.557], [1.737, 5.228, 10.503], [2.145, 10.183, 7.369], [6.48, 2.259, 6.578], [2.721, 0.369, 10.618], [10.131, 0.107, 7.799], [10.202, 5.732, 6.873], [5.982, 3.038, 12.572], [7.892, 6.78, 6.16], [8.597, 5.654, 7.104], [3.987, 2.076, 7.387], [8.492, 9.428, 5.922], [9.858, 6.06, 11.108], [0.751, 5.493, 11.742], [3.729, 6.637, 9.788], [9.876, 4.342, 9.259], [5.31, 1.259, 7.019], [0.48, 10.253, 5.363], [3.469, 1.649, 9.882], [3.064, 2.584, 8.585], [1.236, 0.16, 9.947], [3.72, 7.63, 12.196], [2.675, 5.5, 9.22], [4.072, 8.002, 10.636], [7.505, 6.734, 13.352], [2.238, 0.484, 14.735], [-0.193, 6.971, 15.368], [1.653, 9.984, 21.74], [9.256, 2.812, 15.91], [7.157, 9.922, 16.826], [2.638, 5.995, 15.135], [8.651, 9.984, 21.739], [-0.135, 9.773, 18.003], [1.864, 8.072, 19.454], [3.403, 9.658, 23.553], [10.094, 8.64, 19.671], [3.634, 6.505, 17.568], [6.577, 8.427, 19.04], [1.648, 2.012, 21.539], [7.169, 4.596, 18.266], [-0.212, 6.063, 19.832], [3.196, 6.063, 19.93], [5.152, 4.733, 21.739], [2.424, 1.887, 17.389], [8.653, 4.736, 21.742], [4.602, 5.849, 15.804], [7.209, 2.665, 17.516], [3.402, 1.965, 23.493], [-0.099, 7.217, 23.503], [3.404, 11.097, 22.022], [8.698, 8.371, 17.284], [6.902, 7.216, 23.498], [1.653, 4.736, 21.737], [1.663, 10.034, 18.888], [6.846, 0.625, 19.977], [3.615, 0.657, 19.989], [5.188, 10.053, 19.349], [-0.095, 4.406, 23.552], [-0.141, 1.098, 19.715], [5.152, 8.512, 23.129], [-0.099, 11.099, 22.023], [5.093, 6.842, 19.026], [6.901, 4.406, 23.554], [7.077, 6.014, 19.87], [-0.099, 9.66, 23.552], [8.65, 2.012, 21.542], [8.818, 5.888, 17.693], [2.926, 4.647, 18.354], [1.146, 5.353, 17.363], [6.86, 3.272, 19.968], [8.427, 1.837, 19.348], [8.556, 7.424, 19.278], [8.651, 8.512, 23.129], [8.653, 7.264, 21.545], [3.403, 7.216, 23.501], [5.151, 3.261, 23.128], [5.15, 2.011, 21.542], [-0.098, 1.966, 23.495], [1.922, 1.635, 19.269], [6.9, 9.657, 23.553], [9.071, 3.728, 18.857], [5.15, 7.259, 21.545], [8.671, 10.892, 17.956], [8.652, 3.261, 23.128], [1.651, 8.513, 23.132], [0.312, 10.319, 16.056], [3.868, 8.492, 19.365], [-0.098, 5.851, 22.03], [5.153, 9.983, 21.737], [3.403, 5.85, 22.027], [6.903, 1.965, 23.499], [0.35, 1.863, 15.181], [6.903, 5.848, 22.027], [1.651, 7.264, 21.548], [1.652, 3.261, 23.125], [6.903, 11.099, 22.025], [3.402, 4.407, 23.552], [3.114, 2.671, 15.93], [1.098, 7.912, 17.642], [8.712, 6.884, 16.14], [3.639, 0.686, 13.638], [6.155, 6.108, 17.287], [1.436, 6.823, 16.199], [4.269, 2.173, 14.536], [1.667, 3.188, 15.157], [5.123, 4.686, 18.976], [7.041, 5.475, 12.446], [3.461, 3.133, 19.77], [2.088, 8.311, 15.096], [-0.076, 7.606, 13.65], [2.936, 7.168, 13.721], [8.913, 7.346, 12.997], [4.506, 7.54, 14.671], [-0.068, 4.812, 18.569], [3.947, 4.008, 16.714], [5.136, 3.33, 20.169], [8.547, 3.39, 12.893], [1.195, 3.659, 19.115]]}, "run_times": ["melt and quench of 2 cells with the learned potential PET-MAD, 64 runs (165 atoms): 2,256 to 6,742 s each on 4 vCPUs (AMD EPYC, Intel Xeon).", "r²SCAN relaxation, 128 runs (165 atoms): 96 to 715 s each on 16 vCPUs (AMD EPYC, Intel Xeon).", "HSE06 single point, 4 runs (165 atoms): 383 to 537 s each on 16 vCPUs (AMD EPYC)."]}